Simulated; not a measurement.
{"formula": "Al4SnSe7", "space_group": "Pc", "property": "point defect", "of": {"defect": "interstitial Se"}, "method": {"name": "r²SCAN+rVV10 supercell at one k-point, searched from several starting structures in PBEsol, corrected for its size, and set against HSE06's band edges", "program": "VASP 6.6.1, with our DFT code for the band edges and the permittivity, and pydefect 0.10.1 for the correction", "known_error": "This sort of defect wasn't checked systematically, but donors' levels deeper than 0.1 eV were 0.4 eV from measured ones on average, and anion vacancies' 0.6 eV, and localised holes were up to 0.8 eV too deep; formation energies were 0.5 eV off for Schottky and Frenkel pairs, nearly all in halides, and a like calculation of neutral oxygen vacancies was 0.8 eV off."}, "notes": ["Charges from +2 to −2 were calculated, in a supercell of 48 atoms whose images lie 10.1 Å apart. There, at one mean-value k-point, away from Γ, VASP relaxed 16 defect structures with PBEsol, and then, with r²SCAN+rVV10, the best at each charge that the defect held. A relaxation stops, often at its first step in the second functional, once it is predicted to gain under 4 meV more in the first or 8 meV in the second, and that gain is counted. One that runs out of steps may have up to 50 meV left. The size correction (after Kumagai and Oba) uses a static permittivity of 7.3 to 19.4 by axis.", "Only its likeliest places were calculated, so a lower one may have been missed. Only the nearest neighbours are listed, so longer bonds may be left out. HSE06 often makes so wide a gap too narrow, by a few tenths of an eV or, in the widest, by over 2 eV, so levels may lie further from one edge or both than is given, and one just inside the true gap may be missed. The edges' error also passes into the formation energies of charged states, and of those with a shallow or localised carrier.", "The remaining notes are on the crystal's structure and ground state.", "The gap in r²SCAN+rVV10 is typically 20 to 30% too narrow, by our tests."], "caution": "Some of these results are doubtful; see the notes after them.", "values": {"host_band_gap_eV": 3.21, "stable_charges": [2, 0, -1, -2], "transition_levels": [{"charges": "+2/0", "above_valence_band_eV": 0.66, "below_conduction_band_eV": 2.55}, {"charges": "0/-1", "above_valence_band_eV": null, "below_conduction_band_eV": null}, {"charges": "-1/-2", "above_valence_band_eV": 2.2, "below_conduction_band_eV": 1.01}], "formation_energy_with_fermi_level_at_valence_band_top_eV": {"+2": 0.26, "+1": 1.05, "0": 1.58, "-1": 3.09, "-2": 5.29}, "formation_energy_with_fermi_level_in_mid_gap_eV": 1.48, "growth_for_these_energies": {"favours_the_defect": "most", "chemical_potentials_from_elements_at_0_K_eV": {"Se": -0.29}, "in_equilibrium_with": ["solid Al₂Se₃ (structure by analogy)", "solid SnSe₂ from the Materials Project"]}, "opposite_growth": {"chemical_potentials_from_elements_at_0_K_eV": {"Se": -1.04}, "in_equilibrium_with": ["elemental Sn", "solid Al₂Se₃ (structure by analogy)"], "adds_to_formation_energy_eV": 0.75}, "unpaired_electrons": {"+2": 0, "0": 0, "-1": 1, "-2": 0}}, "structure": {"cell": {"a": 7.597, "b": 6.685, "c": 13.022, "beta": 106.45}, "sites": [["Al", "2a", 0, 0.0598, 0], ["Al", "2a", 0.2489, 0.4235, 0.5067], ["Al", "2a", 0.3708, 0.2467, 0.2404], ["Al", "2a", 0.5041, 0.0722, 0.0025], ["Sn", "2a", 0.8457, 0.3657, 0.1917], ["Se", "2a", 0.0914, 0.0582, 0.1922], ["Se", "2a", 0.2144, 0.2437, 0.9266], ["Se", "2a", 0.3669, 0.4165, 0.693], ["Se", "2a", 0.4807, 0.2654, 0.4364], ["Se", "2a", 0.6058, 0.053, 0.1946], ["Se", "2a", 0.7304, 0.2618, 0.9534], ["Se", "2a", 0.958, 0.2732, 0.4354]], "relaxed_in": "r²SCAN+rVV10", "starting_structure": "a guess, made by putting other elements into another crystal's structure, and relaxing or resizing it with learned potentials"}, "ground_state": {"method": "r²SCAN+rVV10", "program": "our DFT code", "energy_above_hull_meV_per_atom": 0, "magnetic_order": "none"}, "notes_on_the_results": {"notes": ["Aligned by the mean electrostatic potential, HSE06's valence-band top lies 0.26 eV below r²SCAN+rVV10's, and its conduction-band bottom 0.16 eV above r²SCAN+rVV10's, whose gap is 2.79 eV with the supercell's settings. These values leave out spin–orbit coupling, which narrows the ground state's gap by 0.07 eV. Unless it is said below, a deep level stays put while those edges move, so its depth changes by that edge's shift.", "The level (+2/0) takes more than one electron at once (negative U), and there the charge +1 lies 0.13 eV higher. The level (0/−1) isn't settled, since if the localised hole comes out too deep, it comes out too near the valence band. The crossing (0/−2) doesn't depend on that, and lies 1.86 eV above the valence-band top. At the level (−1/−2) the hole is localised on a pair of Se that were 3.03 Å apart, though it is at the point of spreading. Its energy is taken from the orbital that it empties, in the distorted cell with that orbital filled, since r²SCAN would spread it out, and moves with the valence-band top from r²SCAN to HSE06. In our tests holes that spread this far over their neighbours came out 0.2 to 0.3 eV too deep in a cell of the usual size.", "At a charge of −2, it has 2 Al at 2.43 to 2.46 Å and 1 Sn at 2.68 Å, and one Se atom has moved 1.3 Å away from it. At a charge of 0, it has 2 Al at 2.41 to 2.91 Å, 1 Se at 2.54 Å and 1 Sn at 2.70 Å, and one Se atom has moved 0.9 Å away from it. At a charge of +2, it has 2 Se at 2.38 to 2.43 Å. At a charge of −1 the defect has the localised hole. It is shared by two Se, which close from 3.03 to 2.84 Å and hold 26% and 22% of its orbital.", "From its element at 0 K, whatever else that would form, it costs 0.29 eV less.", "The following capture's numbers are only for information, and aren't settled, since the carrier is loosely trapped, and in GaN such a one's emission came out 0.8 eV too low. At a charge of −1 the defect can capture an electron from the conduction-band bottom, which frees 1.01 eV. The atoms then move, by 4.0 amu^½ Å in mass-weighted distance, and give 0.49 eV to phonons, so the emission peaks at 0.52 eV. Of that relaxation, 0.11 eV is the correction for the cell's size, mostly for the ions' polarisation beyond it. The motion and its forces are only those within the cell. By the forces that set off that motion, the phonons' mean energy is 27 meV, and so the Huang–Rhys factor is 18. That makes the band 0.27 eV wide at half its height in the cold, and 0.39 eV at 300 K. The two states' parabolas cross 0.14 eV up, which is the classical barrier to capture without light. Any error in HSE06's gap passes into these energies.", "By this method a hole also traps itself in the perfect crystal, by perhaps 0.23 eV, so no more than the rest of its depth binds it to the defect.", "These numbers aren't settled, and are only for information. Counted from the valence-band top, the runs put the level (0/−1) at 1.51 eV.", "With the Fermi level less than 0.56 eV below the conduction-band bottom its energy is below zero, so it would form until it had pushed the Fermi level back."]}, "run_times": {"this_property": ["Our DFT code, r²SCAN single point (24 atoms, 18 k-points): 26 s on 4 vCPUs (AMD EPYC).", "Our DFT code, r²SCAN single point (24 atoms, 72 k-points): 26 s on 16 vCPUs (AMD EPYC).", "Our DFT code, r²SCAN single point with band energies, 5 runs (24 atoms): from 15 s (18 k-points, bands at 8 k-points) to 51 s (18 k-points, bands at 69 k-points) on 16 vCPUs (AMD EPYC), summing to 2.4 min.", "Our DFT code, HSE06 single point with band energies (24 atoms, 18 k-points, bands at 5 k-points): 4.8 min on 32 vCPUs (AMD EPYC).", "Our DFT code, r²SCAN DFPT Γ-point phonons, permittivity and Born charges with their ground state (24 atoms, 18 k-points, further k-points of its own for the field's response): 2.7 min on 16 vCPUs (AMD EPYC).", "Our DFT code, r²SCAN DFPT Γ-point phonons with their ground state (24 atoms, 60 k-points): 3.5 min on 16 vCPUs (AMD EPYC).", "pydefect, finite-size charge corrections, 24 runs: 2 to 5 s each on 4 vCPUs, summing to 58 s.", "Its runs, timed or not, include those on the perfect crystal, and any on an element, but not those behind its hull of competing phases."]}}